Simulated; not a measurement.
{"formula": "KCrO2", "space_group": "P6_3/mmc", "property": "band gap", "method": {"name": "HSE06, without phonons or spin–orbit coupling", "program": "dft", "known_error": "In our tests on 44 magnetic insulators of 3d metals, HSE06 missed the measured gap, mostly an edge of absorption, by 0.7 eV on average, and was usually too wide."}, "notes": ["Whether the gap is direct is judged in the zone of the magnetic cell, which is 4 times as large as the crystal's primitive cell and folds its bands.", "Excitations within a partly filled d shell can absorb light far below this gap.", "The remaining notes are on the crystal's structure and ground state.", "r²SCAN+U can choose the wrong magnetic order, or give one to a crystal that really has none."], "caution": "The crystal's structure or ground state is in some doubt; see the notes after the results.", "structure": {"cell": {"a": 3.048, "c": 11.91}, "sites": [["K", "2c", "1/3", "2/3", 0.25], ["Cr", "2a", 0, 0, 0], ["O", "4f", "1/3", "2/3", 0.5858]], "relaxed_in": "r²SCAN+U (U = 1 eV on Cr)", "starting_structure": "a calculated one from the Materials Project"}, "values": {"band_gap_eV": 4.88, "gap_type": "indirect", "least_direct_gap_eV": 4.97, "sizes_of_the_largest_moments_within_atomic_spheres_μB": {"Cr": 2.5}}, "ground_state": {"method": "r²SCAN+U", "program": "dft", "energy_above_hull_meV_per_atom": 0, "band_gap_eV": 3.37, "magnetic_order": "antiferromagnetic"}, "notes_on_the_results": {"notes": ["The remaining notes are on the crystal's structure and ground state.", "The lowest calculated mixture of competing phases rests on the fitted energy of Cr, with which that metal's compounds are usually off by 0.1 eV for each of its atoms, and seldom by over 0.3. Alloys and other metal-rich compounds of Cr are left out in r²SCAN+U, and one of them might lower the mixture."]}, "run_times": {"this_property": ["HSE06 single point with band energies (32 atoms, 18 k-points, bands at 9 k-points, spin-polarised): 1.8 min on 16 vCPUs (AMD EPYC)."]}}